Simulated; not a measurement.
{"formula": "Hg2CdS3", "space_group": "Cmc2_1", "property": "surface energy and band edges", "of": {"face": "(0 1 0)", "termination": "Hg2CdS3, with Hg2CdS3 at 1.20 Å beneath it as cut"}, "method": {"name": "r²SCAN+rVV10 on a slab", "program": "dft"}, "notes": ["The cut breaks 4.7 Hg–S (2.55 Å) and 2.4 Cd–S (2.53 Å) bonds per nm², for the two new faces together.", "The slab is bare and stoichiometric. A learned potential (PET-OMat) chose its cut and starting positions, from which r²SCAN+rVV10 relaxed it.", "The values leave out spin–orbit coupling."], "caution": "Some of these results are doubtful; see the notes after them.", "structure": {"cell": {"a": 12.475, "b": 7.204, "c": 6.789}, "sites": [["Hg", "8b", 0.1667, 0.1674, 0], ["Cd", "4a", 0, 0.3338, 0.4987], ["S", "4a", 0, 0.3359, 0.1254], ["S", "8b", 0.1655, 0.1673, 0.6227]], "relaxed_in": "r²SCAN+rVV10", "starting_structure": "a calculated one from the Alexandria database", "slab": {"atoms": 36, "thickness_A": 10.8, "surface_cell": {"a": 6.79, "b": 12.47, "gamma": 90.0}}}, "values": {"surface_energy_J_per_m2": null, "ionisation_energy_eV": null, "electron_affinity_eV": null}, "ground_state": {"method": "r²SCAN+rVV10", "program": "dft", "energy_above_hull_meV_per_atom": 32, "magnetic_order": "none"}, "notes_on_the_results": {"notes": ["More than 3.5 Å below the face, neighbouring atoms move 0.6 Å against each other as the slab relaxes, so it may no longer be a piece of this crystal. So its figures are unreliable, and none is given as a value.", "The remaining notes are on the crystal's structure and ground state.", "In r²SCAN+rVV10, a gap as narrow as this crystal's is often half the real one, or less."], "on_the_method": {"known_error": "None applies, since it gives no value."}}, "run_times": {"this_property": ["The learned potential PET-OMat, first guess at the structure, which DFT may not use (12 atoms): 11 s on 4 vCPUs (AMD EPYC).", "The learned potential PET-OMat, screening and relaxations of candidate slabs, 3 runs (at most 128 atoms): from 39 s (1 face) to 3.9 min (12 faces) on 16 vCPUs (Intel Xeon), summing to 5.3 min.", "r²SCAN+rVV10 relaxation in a fixed cell, 7 runs (cell with vacuum): from 22 s (24 atoms, 16 k-points, 7 steps) to 86 s (36 atoms, 16 k-points, 6 steps) on 16 vCPUs (AMD EPYC), summing to 6.5 min.", "r²SCAN+rVV10 single point, 9 runs (cell with vacuum): from 16 s (24 atoms, 9 k-points) to 45 s (36 atoms, 20 k-points) on 16 vCPUs (AMD EPYC), summing to 4.7 min.", "r²SCAN+rVV10 single point, 5 runs: from 27 s (24 atoms, 9 k-points, cell with vacuum) to 41 s (12 atoms, 150 k-points) on 4 vCPUs (AMD EPYC), summing to 2.8 min.", "r²SCAN+rVV10 single point with band energies, 3 runs (36 atoms, 20 k-points, cell with vacuum): from 48 s (bands at 16 k-points) to 70 s (bands at 20 k-points) on 16 vCPUs (AMD EPYC), summing to 2.9 min.", "r²SCAN+rVV10 single point with band energies (12 atoms, 64 k-points, bands at 1 k-point): 21 s on 4 vCPUs (AMD EPYC).", "HSE06 single point (12 atoms, 64 k-points): 36 s on 16 vCPUs (AMD EPYC).", "HSE06 single point, 3 runs (24 atoms, 9 k-points, cell with vacuum): 66 to 79 s each on 16 vCPUs (AMD EPYC), summing to 3.5 min.", "Together these used 6.5 vCPU-hours.", "These runs were for 4 cuts of its faces together."]}}